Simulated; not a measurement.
{"film": "amorphous In–Zn oxide (In:Zn = 5:1)", "defect": "an oxygen vacancy", "method": "Plane-wave PAW DFT in our DFT code, at the one k-point (¼, ¼, ¼) and at the film's own fixed lattice. r²SCAN found the structures, with the middle of a smooth cutoff at 330 eV in the searches and then at 540 eV. HSE06, DD-PBE0 and HISS are single points at those structures, at 510 eV. DD-PBE0 has 1/ε∞ = 0.244 of exact exchange, by the film's calculated ε∞, and HISS is a double range-separated hybrid. An even number of electrons was relaxed without spin, and then tested for a lower magnetic state in r²SCAN, but in the hybrids only at saddles with a narrow gap. \"HSE06, relaxed\" is no single point, but has each structure converged again in HSE06. At each charge DFT relaxed starting structures about the site, and for a full shell that stayed there a learned potential proposed more. The lowest form at the site was taken, which needn't be the lowest in the cell. Where hops were searched, it then settled, step by step, into any lower minimum that it reaches with its electrons kept, either over less than 0.2 eV or, if that minimum is no hop away, by a way no higher than its lowest hop. Values are for the settled form unless they say otherwise. A vacancy lies at that O site of the perfect film which is left over when all O are matched to those by the least movement, so it can move while trapped electrons stay on some of the same metals. An ionised one often settles at another site, and its main level then includes that move. Annealing, which wasn't done, would let an ionised one find lower sites and the glass close up further about it, and so raise its levels. A formation energy has the Fermi level at the conduction edge, counts O from ½O₂ and H from ½H₂ at rest, and has Kumagai and Oba's correction for a charge's images. A level (q/q′) is the Fermi level at which those charges tie. Levels are counted from the same method's conduction edge in the perfect cell, with its atoms at rest, so a negative one is in the gap and a positive one in the band. A hop moves an O or H by over 1.5 Å to another site, or changes what an H is bonded to. It keeps any trapped electrons at every minimum and saddle on its way, and in r²SCAN has a barrier back of at least 0.15 eV. Its barrier is r²SCAN's highest saddle over the start, with no zero-point energy or correction for images. Where it has several, those within 0.1 eV of that one were tested too, and some lower ones, as where its prefactor is large. Its rate adds the waiting time over any of them that lengthens the wait by a quarter or more in some method. An untested one may still be the slowest. A rate is along that one way, and counts no time in any minimum but the start. A hop's end may fall further. A single hop may be undone, so these aren't the activation energies of diffusion. Rates are from harmonic transition-state theory with quantum modes and no thermal expansion, times Skodje and Truhlar's tunnelling factor for a parabolic barrier. A prefactor is one saddle's rate divided by exp(−barrier/kT), so it includes the zero-point energy, which the barrier leaves out. Every method's rate has r²SCAN's prefactor, in which any other mode within 15 cm⁻¹ of zero counts as 15. A site that has no such form, as one that traps nothing, has no value. A hop is a site's lowest of its sort in r²SCAN, even where the defect would sooner ionise. A site has no value where none of that sort was converged, and may have none where its search suggests a lower one, so those that have one needn't be typical. Nor has it one in a method in which the hop is shallow, with a filled level at its start or a counted saddle over the conduction edge or within 0.3 eV of it. Two sites of a cell that give the same values, as where they lead to one form, count once. Each quantity is over the sites that have it in all the methods shown, and a method that lacks over a fifth of its sites isn't shown. Sites are grouped by the metals about the vacant site, the hydroxyl's O or the hydride, and for a level about the O that was taken out.", "film's_making": "The film is modelled by 7 cubic, periodic and stoichiometric cells of 174 atoms, with no surface and no hydrogen of their own. A learned potential cooled each from a melt, at 30 K/ps from 1,900 to 700 K, at no pressure. Most compositions were cooled more slowly, but those like this one then tend to crystallise. 1 more of this film's cells was dropped for beginning to crystallise. r²SCAN relaxed the cells to zero pressure, though a cube keeps a shear stress of about 1 GPa, and aged them: it put a vacancy (neutral, and +2) or a proton at each O, or a hydride beside each metal atom, relaxed, undid that and relaxed again, and kept any form that was over 0.04 eV lower with no O–O or metal–metal bond. A wider search can still find lower ones. A sputtered or ALD film isn't made so, and its structure may differ.", "known_errors": {"levels": "At 34 sites r²SCAN's search was repeated with twice the effort and another seed. Of their 60 forms, 49 kept their energy within 0.05 eV. Seven came out lower, by up to 0.4 eV (about 30% of r²SCAN's gap), and four higher, by up to 0.75. Forms in five compositions were relaxed again in cells eight times as large, in r²SCAN at the lower cutoff and with no new search. Some bare vacancies then gave their electrons to the band, and fell by 0.4 to 1.5 eV (30% of r²SCAN's gap or more), so the small cell can hold forms that a film wouldn't. They were all three neutral ones whose filled level lay within 0.3 eV of the conduction edge, three of 13 from there to 0.7, and seven of nine at +1 within 0.6, but none of 13 deeper forms. With electrons kept at the defect, 39 levels moved by 0.05 eV (root mean square; 4% of that gap), and 81 formation energies by 0.06, but 20 others, in which more than five atoms move over 0.5 Å, by 0.18 (15%). At the same structures, 16 r²SCAN levels differed in VASP by 0.04 eV, and 40 formation energies by 0.07 (root mean squares; 3 and 5% of the gap). From each method's conduction edge, 29 levels lay on average 0.57 eV higher in r²SCAN than in the RPA with G₀W₀'s edge, and 0.40 higher in HSE06 (19 and 14% of G₀W₀'s gap). DD-PBE0's and HISS's differed from the RPA's by 2 and 5% of it (root mean squares), though their gaps are 17% wider. Where the ionised vacancy barely stays at its site, how far it settles depends on the search. ", "hops": "At 34 sites r²SCAN's search was repeated with twice the effort and another seed. Of their 50 lowest barriers, 37 stayed within 0.05 eV. The rest moved by a median of 24%, and three several-fold, mostly as the defect began in another form. At the full cutoff and with opposite finite differences, 12 hops' r²SCAN prefactors moved by 0.08 of a decade (root mean square; 20%), but the harmonic approximation itself wasn't tested. Converged again in cells eight times as large, in r²SCAN at the lower cutoff, 61 barriers moved by 0.10 eV (root mean square; 12% of their mean), and most where the defect rearranges the film widely. Nine more had saddles whose filled level lay over r²SCAN's conduction edge or within 0.3 eV of it, and at least four of those ionised. Even with their electrons kept at the defect, the nine fell by 25% on average (17% in HSE06 at those structures), and two by over 75%. At the same structures, 31 r²SCAN barriers differed in VASP by 0.05 eV (root mean square; 6%). Against the RPA at the same structures, 36 barriers of defects with H were on average 12% lower in r²SCAN, and 7 to 8% in HSE06 and DD-PBE0, while HISS's scattered by 12%. For 24 of bare vacancies, the root mean square difference was 5% in HSE06 and DD-PBE0, 10% in r²SCAN and 14% in HISS. "}, "lab_check": {"levels": "We found no measured thermodynamic level or formation energy of this defect in an amorphous film, so those and their trends with composition are unchecked. In crystalline ZnO, each method makes the vacancy deep, with no stable +1 charge, as is observed. Its filled level's depth there was 32% (1.0 eV) less than its absorption peak's energy in HSE06, which misses our bar of 0.8 eV, and 9 to 11% less in DD-PBE0 and HISS. With no bar set, 53 neutral vacancies' filled levels in amorphous InGaZnO₄ were compared with the mean optical depths of states in two sorts of transistor, which were put down to vacancies only by comparison with DFT. On average HSE06's were 17 and 31% too shallow, DD-PBE0's 36 and 13% too deep, and HISS's within 15%. HSE06's gap of amorphous InGaZnO₄ is 21% under measured ones, and DD-PBE0's and HISS's are 8 to 9% over.", "hops": "We found no measured barrier or rate that is known to be this defect's, so these values are unchecked. Models of films' anneals and transistors' drift that were built on like calculations have missed their tests against measurements."}, "density_g/cm³": 6.63, "sites": "28 in 7 cells, each chosen at random, apart from its cell's others", "of_which_are_in_a_lower_form_of_their_cell,_to_which_the_defect_led,_and_needn't_be_typical": 5, "mean_gap_eV": {"r²SCAN": 0.85, "HSE06": 1.86, "DD-PBE0": 2.49, "HISS": 2.76, "HSE06, relaxed": 1.94}, "sites_that_trap_no_further_electrons_in_r²SCAN,_which_alone_searched_them": 7, "other_sites_by_their_stable_charge_at_the_conduction_edge,_before_any_hop": {"r²SCAN": {"+2": 20, "0": 1}, "HSE06": {"+2": 20, "0": 1}, "DD-PBE0": {"+2": 17, "0": 4}, "HISS": {"+2": 14, "0": 7}, "HSE06, relaxed": {"+2": 18, "0": 1}}, "sites_whose_lowest_way_out_found_in_r²SCAN_is_to_ionise,_by_charge": {"0": 21}, "the formation energy at charge +2, in eV": {"sites": 27, "mean": {"r²SCAN": 1.79, "HSE06": 1.82, "DD-PBE0": 2.39, "HISS": 2.82, "HSE06, relaxed": 1.89}, "standard_deviation": {"r²SCAN": 0.55, "HSE06": 0.6, "DD-PBE0": 0.6, "HISS": 0.66, "HSE06, relaxed": 0.6}, "least": {"r²SCAN": 1.11, "HSE06": 0.8, "DD-PBE0": 1.38, "HISS": 1.62, "HSE06, relaxed": 0.93}, "most": {"r²SCAN": 2.97, "HSE06": 3.05, "DD-PBE0": 3.63, "HISS": 4.16, "HSE06, relaxed": 3.15}, "HSE06's_mean_by_the_metals": {"In2Zn": "1.55 at 3 sites", "In3": "2.00 at 7 sites", "In3Zn": "1.53 at 4 sites", "In4": "1.57 at 9 sites"}}, "the level (+2/0) from the conduction edge, in eV": {"sites": 19, "mean": {"r²SCAN": 0.76, "HSE06": 0.66, "DD-PBE0": 0.38, "HISS": 0.41, "HSE06, relaxed": 0.62}, "standard_deviation": {"r²SCAN": 0.42, "HSE06": 0.46, "DD-PBE0": 0.46, "HISS": 0.53, "HSE06, relaxed": 0.45}, "least": {"r²SCAN": -0.2, "HSE06": -0.31, "DD-PBE0": -0.59, "HISS": -0.6, "HSE06, relaxed": -0.34}, "most": {"r²SCAN": 1.52, "HSE06": 1.5, "DD-PBE0": 1.22, "HISS": 1.39, "HSE06, relaxed": 1.46}, "HSE06's_mean_by_the_metals": {"In3": "0.56 at 8 sites", "In3Zn": "0.80 at 3 sites", "In4": "0.94 at 3 sites"}, "note": "It leaves out the 7 at which r²SCAN traps nothing, which probably lowers it. At 1 of the film's sites the form at charge 0 lies over 1 eV above another trap that its search found, and such sites raise the mean. At 11 of those 19 sites it rests on a form that is shallow in r²SCAN, with a filled level over the conduction edge or within 0.3 eV of it, and half or more of such forms ionised in a larger cell."}, "the level (+2/0) from the conduction edge once each charge has made the most downhill of its lowest few hops, if any, in eV": {"sites": 19, "mean": {"r²SCAN": 0.92, "HSE06": 0.83, "DD-PBE0": 0.55, "HISS": 0.6, "HSE06, relaxed": 0.79}, "standard_deviation": {"r²SCAN": 0.34, "HSE06": 0.39, "DD-PBE0": 0.39, "HISS": 0.47, "HSE06, relaxed": 0.38}, "least": {"r²SCAN": -0.11, "HSE06": -0.25, "DD-PBE0": -0.53, "HISS": -0.69, "HSE06, relaxed": -0.27}, "most": {"r²SCAN": 1.52, "HSE06": 1.5, "DD-PBE0": 1.22, "HISS": 1.39, "HSE06, relaxed": 1.46}, "HSE06's_mean_by_the_metals": {"In3": "0.75 at 8 sites", "In3Zn": "0.92 at 3 sites", "In4": "0.96 at 4 sites"}, "note": "It leaves out the 7 at which r²SCAN traps nothing, which probably lowers it. At 1 of the film's sites the form at charge 0 lies over 1 eV above another trap that its search found, and such sites raise the mean. At 12 of those 19 sites it rests on a form that is shallow in r²SCAN, with a filled level over the conduction edge or within 0.3 eV of it, and half or more of such forms ionised in a larger cell."}, "the formation energy at charge 0, in eV": {"sites": 19, "mean": {"r²SCAN": 3.35, "HSE06": 3.16, "DD-PBE0": 3.17, "HISS": 3.67, "HSE06, relaxed": 3.15}, "standard_deviation": {"r²SCAN": 0.49, "HSE06": 0.54, "DD-PBE0": 0.54, "HISS": 0.65, "HSE06, relaxed": 0.53}, "least": {"r²SCAN": 2.21, "HSE06": 2.02, "DD-PBE0": 2.02, "HISS": 2.33, "HSE06, relaxed": 2.05}, "most": {"r²SCAN": 4.49, "HSE06": 4.44, "DD-PBE0": 4.45, "HISS": 5.16, "HSE06, relaxed": 4.41}, "HSE06's_mean_by_the_metals": {"In3": "2.90 at 8 sites", "In3Zn": "3.50 at 3 sites", "In4": "3.25 at 3 sites"}, "note": "At 1 of the film's sites the form at charge 0 lies over 1 eV above another trap that its search found, and such sites raise the mean. At 11 of those 19 sites it rests on a form that is shallow in r²SCAN, with a filled level over the conduction edge or within 0.3 eV of it, and half or more of such forms ionised in a larger cell."}, "the trapped electrons' Kohn–Sham level, where it's the highest filled one, at charge 0, from the conduction edge, in eV": {"sites": 18, "mean": {"r²SCAN": -0.25, "HSE06": -0.69, "DD-PBE0": -1.28, "HISS": -1.11, "HSE06, relaxed": -0.86}, "standard_deviation": {"r²SCAN": 0.26, "HSE06": 0.36, "DD-PBE0": 0.38, "HISS": 0.48, "HSE06, relaxed": 0.28}, "least": {"r²SCAN": -0.68, "HSE06": -1.3, "DD-PBE0": -1.91, "HISS": -1.89, "HSE06, relaxed": -1.3}, "most": {"r²SCAN": 0.15, "HSE06": -0.1, "DD-PBE0": -0.64, "HISS": -0.28, "HSE06, relaxed": -0.46}, "HSE06's_mean_by_the_metals": {"In3": "-0.88 at 7 sites", "In3Zn": "-0.24 at 3 sites", "In4": "-0.44 at 3 sites"}, "note": "It leaves out any site whose level is buried in the valence band in one of these methods, and so may be too shallow. At 11 of those 18 sites it rests on a form that is shallow in r²SCAN, with a filled level over the conduction edge or within 0.3 eV of it, and half or more of such forms ionised in a larger cell."}, "the level (+2/0) from the conduction edge with both charges at the chosen site, before any settling elsewhere, in eV": {"sites": 17, "mean": {"r²SCAN": 0.48, "HSE06": 0.35, "DD-PBE0": 0.07, "HISS": 0.07, "HSE06, relaxed": 0.31}, "standard_deviation": {"r²SCAN": 0.41, "HSE06": 0.43, "DD-PBE0": 0.43, "HISS": 0.48, "HSE06, relaxed": 0.43}, "least": {"r²SCAN": -0.2, "HSE06": -0.31, "DD-PBE0": -0.59, "HISS": -0.6, "HSE06, relaxed": -0.34}, "most": {"r²SCAN": 1.52, "HSE06": 1.5, "DD-PBE0": 1.22, "HISS": 1.39, "HSE06, relaxed": 1.46}, "HSE06's_mean_by_the_metals": {"In3": "0.12 at 7 sites", "In3Zn": "0.42 at 3 sites"}, "note": "It leaves out the 7 at which r²SCAN traps nothing, which probably lowers it. At 1 of the film's sites the form at charge 0 lies over 1 eV above another trap that its search found, and such sites raise the mean. At 9 of those 17 sites it rests on a form that is shallow in r²SCAN, with a filled level over the conduction edge or within 0.3 eV of it, and half or more of such forms ionised in a larger cell."}, "the barrier of the lowest hop found at charge +2 (the vacancy moves), in eV": {"sites": 21, "mean": {"r²SCAN": 0.47, "HSE06": 0.49, "DD-PBE0": 0.49, "HISS": 0.52, "HSE06, relaxed": 0.49}, "standard_deviation": {"r²SCAN": 0.18, "HSE06": 0.2, "DD-PBE0": 0.2, "HISS": 0.27, "HSE06, relaxed": 0.21}, "least": {"r²SCAN": 0.25, "HSE06": 0.22, "DD-PBE0": 0.22, "HISS": 0.09, "HSE06, relaxed": 0.22}, "most": {"r²SCAN": 0.81, "HSE06": 0.84, "DD-PBE0": 0.83, "HISS": 0.97, "HSE06, relaxed": 0.83}, "HSE06's_mean_by_the_metals": {"In3Zn": "0.52 at 3 sites", "In4": "0.55 at 7 sites"}}, "log10 of the rate per second of the lowest hop found at charge +2 (the vacancy moves), at 100 °C": {"sites": 21, "mean": {"r²SCAN": 6.5, "HSE06": 6.4, "DD-PBE0": 6.4, "HISS": 5.8, "HSE06, relaxed": 6.3}, "standard_deviation": {"r²SCAN": 2.7, "HSE06": 2.7, "DD-PBE0": 2.7, "HISS": 3.3, "HSE06, relaxed": 2.8}}, "log10 of the rate per second of the lowest hop found at charge +2 (the vacancy moves), at 250 °C": {"sites": 21, "mean": {"r²SCAN": 8.3, "HSE06": 8.2, "DD-PBE0": 8.2, "HISS": 7.9, "HSE06, relaxed": 8.2}, "standard_deviation": {"r²SCAN": 2.1, "HSE06": 2.0, "DD-PBE0": 2.0, "HISS": 2.3, "HSE06, relaxed": 2.1}, "note": "At 1 of the 28 sites the hop is too fast for the theory in some method, and the mean takes its formula's rate all the same, up to kT/h."}, "log10 of the rate per second of the lowest hop found at charge +2 (the vacancy moves), at 400 °C": {"sites": 21, "mean": {"r²SCAN": 9.3, "HSE06": 9.3, "DD-PBE0": 9.2, "HISS": 9.0, "HSE06, relaxed": 9.2}, "standard_deviation": {"r²SCAN": 1.7, "HSE06": 1.6, "DD-PBE0": 1.6, "HISS": 1.8, "HSE06, relaxed": 1.7}, "note": "At 1 of the 28 sites the hop is too fast for the theory in some method, and the mean takes its formula's rate all the same, up to kT/h."}}